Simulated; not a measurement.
{"formula": "BaCuSeF", "space_group": "P4/nmm", "property": "relaxed structure and ground state", "method": {"name": "rev-vdW-DF2", "program": "VASP 6.6.1", "in_general": "The crystal is relaxed with density functional theory in VASP, a plane-wave PAW code, using rev-vdW-DF2, a nonlocal van der Waals functional, with spin. DFT starts from a learned potential's guess (PET-MAD or PET-OMat) where that lies near the starting structure, and from the starting structure too where the guess goes far. A few collinear magnetic orders are tried wherever a moment survives, and the relaxation keeps the starting symmetry unless such an order lowers it. All this is at 0 K, for perfectly ordered crystals, without zero-point energy, spin–orbit coupling or a Hubbard U. VASP gives the energies, forces and stresses, and our own optimiser moves the atoms and the cell, with the stress corrected for the finite cutoff."}, "values": {"volume_Å3_per_atom": 20.27, "density_g_per_cm3": 6.12, "formation_energy_eV_per_atom": -2.118, "band_gap_eV": 1.45, "least_direct_gap_eV": 1.45, "magnetic_order": "none"}, "structure": {"origin_choice": 2, "cell": {"a": 4.226, "c": 9.08}, "sites": [["Ba", "2c", 0.25, 0.25, 0.328], ["Cu", "2a", 0.75, 0.25, 0], ["Se", "2c", 0.25, 0.25, 0.8449], ["F", "2b", 0.75, 0.25, 0.5]], "relaxed_in": "rev-vdW-DF2", "starting_structure": "a calculated one from the Materials Project", "before_relaxation": {"space_group": "P4/nmm", "origin_choice": 2, "cell": {"a": 4.264, "c": 9.247}, "sites": [["Ba", "2c", 0.25, 0.25, 0.3276], ["Cu", "2a", 0.75, 0.25, 0], ["Se", "2c", 0.25, 0.25, 0.8488], ["F", "2b", 0.75, 0.25, 0.5]]}}, "notes_on_the_results": {"notes": ["Relaxed BaCuSeF: space group P4/nmm, 8 atoms in the primitive cell, 20.27 Å³ per atom, 6.12 g/cm³", "Neighbours: Ba has 4 F at 2.63 Å and 4 Se at 3.38 Å [BaF₄Se₄ square antiprism]. Cu has 4 Se at 2.54 Å and 4 Cu at 2.99 Å [CuSe₄ tetrahedron]. Se has 4 Cu at 2.54 Å and 4 Ba at 3.38 Å. F has 4 Ba at 2.63 Å. The shortest Ba–Cu distance is 3.65 Å.", "Formation energy: −2.118 eV per atom, from bcc Ba (space group Im-3m), fcc Cu (space group Fm-3m), trigonal Se (space group P3_121) and F₂ molecules.", "Magnetism: no moments survive from a start with parallel spins.", "Band gap (rev-vdW-DF2): 1.45 eV, direct, at Γ."]}, "run_times": {"this_calculation": ["VASP, rev-vdW-DF2 single point, 2 runs (8 atoms): 35 s (32 k-points, spin-polarised, light settings) and 38 s (128 k-points) on 16 vCPUs.", "The learned potential PET-OMat, finite-difference Hessian to precondition DFT's relaxation (8 atoms): 9 s on 4 vCPUs (AMD EPYC).", "VASP, rev-vdW-DF2 relaxation (8 atoms, 32 k-points, 3 steps): 73 s on 16 vCPUs (Intel Xeon).", "VASP, rev-vdW-DF2 single point with band energies (8 atoms, 64 k-points, bands at 61 k-points): 70 s on 16 vCPUs (Intel Xeon).", "Together these used 58 vCPU-minutes."]}}